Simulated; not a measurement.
{"formula": "CeY2PuO8", "space_group": "Pmmm", "property": "relaxed structure and formation energy", "method": {"name": "r²SCAN+U (U = 1 eV on Ce and 1 eV on Pu)", "program": "dft", "known_error": "On 18 oxides and halides of Np and Pu in our tests, each left out of the fit of its elements' energies, it missed measured formation enthalpies by 0.04 eV per atom on average, but, partly against estimated enthalpies, it put some halides 0.05 to 0.27 too low."}, "notes": ["A learned potential took the relaxation's first steps, and DFT finished it. No distortion of lower symmetry was looked for, except any that an order of spins or orbitals brings, so the crystal may be unstable against one.", "The values with spin–orbit coupling rest on a further run, with no atom moved and the spins started along c. All the others leave it out.", "The hull is built from a list of measured and predicted phases of these elements, in the same method. Most of those were relaxed by a learned potential and then loosely by DFT, which in a few left the potential's cell as it was.", "The energies of the metals with a U, and of O₂, F₂ and Cl₂, each have a shift that is fitted to measured formation enthalpies.", "The density takes Pu's mass number as 244.", "A label such as O1 counts that element's sites, in the structure's order.", "Our list of phases has no other structure of this formula, so none was compared.", "The moments on plutonium are the spins alone, without the orbital moment, which opposes the spin and is usually as large or larger. The real moments on plutonium, and their order, may be quite different, or they may vanish.", "Plutonium has no stable isotope, so this crystal is radioactive.", "Its gap is called direct or indirect in the zone of the magnetic cell, which is twice as large as the crystal's primitive cell and folds its bands.", "The formation energy isn't corrected for spin–orbit coupling.", "In our tests on UO₂, CeO₂ and CeF₃, the gap in r²SCAN+U was about 1 to 3 eV too narrow (against the measured gaps in Chen and Kaltsoyannis, J. Phys. Chem. C 126, 11426, 2022; Lukens et al., Chemical Science, 2023; and Itoh et al., Journal of Luminescence, 2009).", "r²SCAN+U can choose the wrong magnetic order, or give one to a crystal that really has none."], "caution": "Some of these results are doubtful; see the notes after them.", "values": {"formation_energy_eV_per_atom": -3.475, "energy_above_hull_meV_per_atom": 65, "band_gap_eV": 0.56, "gap_is_direct": true, "least_direct_gap_eV": 0.56, "density_g_per_cm3": 7.51, "volume_Å3_per_atom": 12.71, "magnetic_order": "antiferromagnetic", "kind_of_order_is_decided_in_this_method": false, "net_moment_μB_per_formula_unit": 0.0, "band_gap_with_spin_orbit_eV": 0.51, "dimensions_of_bonding": 3, "is_polar": false, "nearest_neighbours_Å": {"Pu–O": 2.15, "Ce–O": 2.32, "Y–O": 2.32}, "neighbours": {"Ce": "8 O (4 at 2.32 and 4 at 2.39 Å) [CeO₈ cube]", "Y": "8 O (2 at 2.32, 2 at 2.34 and 4 at 2.36 Å) [YO₈ cube]", "Pu": "8 O (4 at 2.15 and 4 at 2.27 Å) [PuO₈ cube]", "O1": "2 Y at 2.32 Å and 2 Ce at 2.32 Å", "O2": "2 Pu at 2.27 Å and 2 Y at 2.34 Å", "O3": "1 Pu at 2.15 Å, 2 Y at 2.36 Å and 1 Ce at 2.39 Å"}, "shortest_distances_of_other_pairs_Å": {"Y–Y": 3.7, "Ce–Pu": 3.74, "Y–Pu": 3.77, "Ce–Y": 3.79, "Ce–Ce": 3.81, "Pu–Pu": 3.81}, "lowest_mixture_of_other_formulas": [{"formula": "YPuO4", "space_group": "R-3m", "share_of_atoms": 0.5, "formation_energy_eV_per_atom": -3.532, "structure_is_from": "OQMD"}, {"formula": "CeO2", "space_group": "Fm-3m", "share_of_atoms": 0.25, "formation_energy_eV_per_atom": -3.768, "structure_is_from": "the Materials Project"}, {"formula": "Y2O2(O2)", "space_group": "C2/m", "share_of_atoms": 0.25, "formation_energy_eV_per_atom": -3.329, "structure_is_by_analogy": true}], "energy_above_that_mixture_meV_per_atom": 65}, "structure": {"cell": {"a": 3.809, "b": 5.351, "c": 7.484}, "sites": [["Ce", "1a", 0, 0, 0], ["Y", "2t", 0.5, 0.5, 0.2529], ["Pu", "1c", 0, 0, 0.5], ["O", "2o", 0.5, 0.2487, 0], ["O", "2p", 0.5, 0.231, 0.5], ["O", "4u", 0, 0.2404, 0.2696]], "relaxed_in": "r²SCAN+U (U = 1 eV on Ce and 1 eV on Pu)", "before_relaxation": {"source": "a calculated one from the Alexandria database", "space_group": "Pmmm", "cell": {"a": 3.819, "b": 5.379, "c": 7.562}, "sites": [["Ce", "1a", 0, 0, 0], ["Y", "2t", 0.5, 0.5, 0.2511], ["Pu", "1c", 0, 0, 0.5], ["O", "2o", 0.5, 0.2483, 0], ["O", "2p", 0.5, 0.2294, 0.5], ["O", "4u", 0, 0.2401, 0.269]]}}, "notes_on_the_results": {"notes": ["Through its 8 O, Ce shares edges with 2 Ce, 8 Y and 2 Pu. Through its 8 O, Y shares edges with 4 Ce, 4 Y and 4 Pu. Through its 8 O, Pu shares edges with 2 Ce, 8 Y and 2 Pu.", "The formation energy is relative to Ce's fitted energy, hcp Y (ferromagnetic in r²SCAN, unlike the real metal; the moments lower that metal by about 40 meV per Y atom), Pu's fitted energy and O₂'s fitted energy.", "The magnetic order is undecided, since the lowest states are too close to rank with confidence.", "The gap depends on the order: in r²SCAN+U and on the same k-points, another state, with a net moment of 2.0 μB per formula unit, has a gap that is 0.19 eV narrower.", "Occupations of the f shells' natural orbitals, out of 1 for each spin, with U = 1 eV on Ce and 1 eV on Pu: Ce, 0.15, 0.07 × 2, 0.05, 0.04 × 2, 0.02 in both spins; Pu, majority 0.99, 0.98, 0.57, 0.38, 0.33, 0.25, 0.18 and minority 0.28, 0.19, 0.18, 0.16, 0.10, 0.08, 0.06. These 5f orbitals are found without spin–orbit coupling, which would mix them, so the real states are combinations of them.", "The electrons with a U may settle in several states, and this is the lowest that a search found in this cell.", "Spin–orbit coupling changes the gap by at most a third, and on average narrows the direct gaps by under a third of the least one, so the bands are taken not to be inverted by it."]}, "run_times": {"relaxation_and_ground_state": ["The learned potential PET-OMat, first guess at the structure, which DFT may not use (12 atoms): 8 s on 4 vCPUs (Intel Xeon).", "r²SCAN+U single point, 18 runs: from 20 s (12 atoms, 80 k-points, light settings) to 2.7 min (12 atoms, 240 k-points, spin-polarised) on 4 vCPUs, summing to 24 min.", "r²SCAN+U single point, 3 runs (spin-polarised): from 36 s (12 atoms, 72 k-points) to 89 s (48 atoms, 24 k-points, light settings) on 16 vCPUs (Intel Xeon), summing to 3.2 min.", "r²SCAN+U search for the lowest filling of the orbitals, 2 runs (spin-polarised, light settings): 26 s (24 atoms, 8 k-points) and 45 s (12 atoms, 16 k-points) on 4 vCPUs.", "r²SCAN+U relaxation (12 atoms, 120 k-points, spin-polarised, 8 steps): 73 s on 16 vCPUs (Intel Xeon).", "r²SCAN+U single point with band energies, 3 runs (24 atoms, spin-polarised): from 36 s (40 k-points, bands at 13 k-points) to 61 s (120 k-points, bands at 84 k-points) on 16 vCPUs (Intel Xeon), summing to 2.6 min.", "r²SCAN+U+SOC single point with band energies, 2 runs (24 atoms, 40 k-points): 7.5 min (bands at 13 k-points) and 15 min (with a search for the band edges over many further k-points) on 16 vCPUs (Intel Xeon).", "Together these used 9.5 vCPU-hours."]}}